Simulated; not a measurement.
{"material": "amorphous Zn₄₆In₃₅Ga₁₉ oxide", "nominal_atomic_percent": {"Ga": 8.37, "In": 15.42, "O": 55.95, "Zn": 20.26}, "how_its_cells_were_made": "The learned potential PET-MAD-S 1.6 cooled 6 melts of about 101 atoms (starting temperature 3000 to 3800 K) at 66 to 250 K/ps, with its pressure corrected to DFT's, to 45% of their starting temperature, and then to 300 K in a few ps. VASP, in r²SCAN+rVV10 without spin, then relaxed each glass's atoms and volume at 0 K. Springs kept the hot anions from pairing. So fast a quench leaves more disorder than a real glass has, and the composition may really crystallise or unmix.", "cell": "Number 2 of 6. One cell's values scatter about the glass's.", "atoms_in_the_cell": {"Ga": 9, "In": 15, "O": 57, "Zn": 21}, "structure": {"method": "A learned potential's quench, last relaxed in r²SCAN+rVV10 by our DFT code.", "cubic_cell_side_angstrom": 10.79, "positions_angstrom": {"Ga": [[9.67, 8.01, 8.4], [0.93, 1.45, 6.28], [6.15, 3.36, 1.55], [3.95, 9.09, 10.16], [5.96, 1.2, 5.41], [5.41, 0.78, 10.5], [10.21, 5.06, 7.73], [5.94, 0.42, 2.63], [6.7, 6.36, 2.75]], "In": [[7.23, 3.05, 8.16], [0.46, 1.37, 2.54], [0.64, 9.15, 3.18], [0.48, 6.11, 2.4], [7.12, 6.34, 7.87], [9.83, 0.47, 8.79], [8.71, 0.93, 4.38], [2.43, 4.6, 6.51], [8.67, 0.84, 0.88], [3.83, 6.42, 0.84], [3.39, 10.43, 4.95], [4.4, 3.95, 9.5], [7.18, 8.85, 10.76], [1.98, 6.91, 8.99], [6.86, 10.19, 7.68]], "O": [[10.59, 7.95, 1.67], [6.11, 2.71, 6.42], [9.79, 5.37, 3.72], [6.67, 9.52, 3.22], [1.33, 10.55, 1.44], [10.47, 1.89, 0.35], [3.6, 5.84, 9.65], [7.32, 7.18, 4.27], [6.21, 4.75, 8.79], [4.24, 8.48, 5.06], [1.54, 2.93, 5.31], [5.05, 0.08, 6.72], [0.02, 7.44, 9.71], [2.4, 0.43, 6.75], [9.23, 6.59, 7.22], [5.12, 1.81, 1.5], [7.34, 10.61, 5.61], [5.37, 2.08, 9.21], [2.73, 6.63, 6.8], [7.76, 7.39, 1.54], [2.3, 5.36, 1.88], [2.5, 8.04, 0.13], [3.29, 8.67, 8.46], [9.06, 9.96, 10.5], [4.24, 10.3, 2.87], [0.5, 8.47, 7.1], [9.84, 8.49, 4.45], [9.9, 5.06, 0.99], [1.43, 10.77, 4.18], [7.38, 5.09, 6.16], [4.77, 4.37, 0.82], [9.49, 10.77, 2.68], [0.3, 2.02, 7.96], [6.72, 0.01, 0.92], [8.94, 9.55, 7.73], [5.8, 9.92, 9.45], [3.26, 3.24, 7.79], [9.84, 2.62, 3.52], [3.67, 0.06, 10.69], [10.1, 0.68, 5.9], [7.87, 2.87, 0.9], [4.3, 1.5, 4.62], [2.54, 2.68, 10.42], [6.87, 1.64, 3.7], [9.07, 4.04, 8.73], [0.34, 5.19, 6.08], [1.65, 7.29, 3.94], [7.9, 1.16, 8.58], [8.1, 7.38, 9.5], [6.24, 8.08, 7.06], [4.85, 6.75, 2.75], [3.94, 4.72, 4.88], [5.17, 8.15, 0.48], [0.85, 10.36, 9.41], [1.04, 5.0, 8.6], [2.34, 2.3, 2.53], [6.89, 4.54, 2.82]], "Zn": [[1.8, 9.76, 7.84], [3.18, 0.63, 1.78], [6.34, 8.71, 5.07], [2.82, 3.65, 1.24], [9.59, 3.58, 10.56], [8.71, 6.19, 5.18], [0.65, 9.01, 0.15], [9.91, 9.53, 6.02], [9.29, 6.77, 0.27], [4.27, 7.94, 6.97], [8.82, 4.08, 2.45], [1.47, 3.15, 8.93], [1.66, 0.94, 10.49], [3.54, 6.69, 4.25], [0.98, 7.17, 5.77], [8.45, 8.58, 3.07], [5.78, 4.39, 5.46], [10.72, 3.92, 4.67], [4.13, 1.55, 7.53], [5.07, 8.65, 2.41], [3.21, 2.96, 4.14]]}}, "density": {"method": "The volume that VASP's r²SCAN+rVV10 gave after the learned potential's quench.", "known_error": "It was 4% from the measured density (root mean square) in 45 oxide glasses and dense films.", "g_per_cm3": 6.13}, "thermal_conductivity": {"method": "Calculated by the harmonic theory of Allen and Feldman, in r²SCAN+rVV10 without spin, by our plane-wave PAW DFT code. That relaxed the cell's atoms again at its volume, to 0.003 eV/Å, and found its force constants by perturbation theory, at 500 eV and Γ. They were interpolated to 4×4×4 wavevectors, with the long-ranged forces of the Born charges. A mode's diffusivity sums its couplings to the others by the heat flux, and we gave that sum's delta function a Gaussian's standard deviation of 0.96 meV, which is four spacings of the lower half of the modes. The modes have Bose–Einstein statistics, and the structure is frozen at every temperature. Anharmonicity, the long free paths of sound waves, any electrons' heat and a film's interfaces are left out.", "known_error": "It usually reads low, and it failed its check on films. For about 55 bulk oxide glasses at room temperature, it gave a median 0.8 of the measured value, and 0.65 to 1.1 for eight in ten. About a quarter of those were measured as diffusivities, which we multiplied by our own heat capacities. For 19 oxide and nitride films the median was 0.8 too, but that range was 0.5 to 1.6, and it predicted the changes between one laboratory's films no better than assuming none. In–Zn and In–Ga–Zn oxides read 0.45 to 0.75, and no oxide of Hf or Zr could be checked. Other temperatures are nearly unchecked, and the cold values can be much lower still, as Si₃N₄'s was at 100 K.", "at_300_k_w_per_m_k": 0.847, "along_x_y_and_z_at_300_k_w_per_m_k": [0.863, 0.848, 0.83], "by_temperature_w_per_m_k": {"100 K": 0.479, "150 K": 0.629, "200 K": 0.731, "250 K": 0.8, "300 K": 0.847, "400 K": 0.904, "500 K": 0.934, "600 K": 0.952}}, "dielectric_response": {"method": "Perturbation theory in r²SCAN+rVV10 by our DFT code, on a shifted 2×2×2 mesh, with the ions' part from the harmonic modes at Γ. One soft mode can dominate that part in a cell.", "known_error": "These weren't themselves checked against measurements. In 356 oxide cells both constants were a median 2% above those of a method in VASP, whose static constant erred by about 25% against measured oxides. That one was 1.6 to 1.8 times too high for five of nine films with much La or Zr, and only 0.4 to 0.6 of the four highest measured constants, those of Nb₂O₅, SrTa₂O₆, LaLuO₃ and a bismuth borate.", "electronic_dielectric_constant": 4.28, "static_dielectric_constant": 15.9, "mean_born_charges_e": {"Ga": 2.91, "In": 3.2, "O": -2.1, "Zn": 2.16}}, "notes_on_the_results": {"remarks": ["1 of the 6 melts showed Bragg peaks at first, and ended amorphous only when cooled again, faster."]}, "run_times": ["r²SCAN+rVV10 relaxation, perturbation theory with a field and Allen–Feldman sums in our DFT code (102 atoms): 699 s on 16 vCPUs (AMD EPYC)."]}